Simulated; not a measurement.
{"material": "amorphous Fe₆₂B₂₀Mo₁₀W₈", "nominal_atomic_percent": {"B": 20.0, "Fe": 62.0, "Mo": 10.0, "W": 8.0}, "how_its_cells_were_made": "The learned potential PET-OMat-S 1.0 cooled 4 melts of about 100 atoms (starting temperature 3500 to 3800 K) at 97 to 110 K/ps, with its pressure corrected to DFT's, to 45% of their starting temperature, and then to 300 K in a few ps. VASP, in r²SCAN at one k-point, with collinear spin from a ferromagnetic start, then relaxed each glass's atoms and volume at 0 K. So fast a quench leaves more disorder than a real glass has, and the composition may really crystallise or unmix.", "cell": "Number 1 of 3. One cell's values scatter about the glass's.", "atoms_in_the_cell": {"B": 20, "Fe": 62, "Mo": 10, "W": 8}, "structure": {"method": "A learned potential's quench, relaxed in r²SCAN by VASP.", "cubic_cell_side_angstrom": 10.424, "positions_angstrom": {"B": [[4.96, 7.25, 1.43], [1.27, 6.94, 8.71], [2.26, 2.76, 8.87], [9.41, 3.04, 6.18], [8.29, 6.92, 5.94], [4.66, 6.88, 6.7], [2.7, 9.76, 6.19], [5.9, 5.1, 9.33], [2.82, 1.86, 2.27], [9.18, 7.15, 2.74], [3.13, 5.59, 1.78], [0.46, 4.58, 0.18], [3.64, 1.82, 8.41], [4.74, 0.17, 1.16], [7.28, 5.14, 10.42], [9.19, 0.26, 1.21], [0.6, 7.16, 2.6], [0.18, 3.21, 1.19], [6.88, 1.64, 4.58], [9.06, 9.68, 10.23]], "Fe": [[0.4, 2.68, 9.57], [7.72, 8.73, 6.71], [9.86, 1.44, 7.47], [9.22, 5.16, 6.59], [8.84, 2.25, 1.6], [10.33, 7.09, 4.67], [4.6, 2.24, 1.17], [7.76, 0.39, 3.11], [6.14, 4.83, 4.02], [8.48, 3.42, 8.12], [2.95, 7.62, 5.68], [1.73, 8.67, 3.78], [2.28, 3.76, 0.97], [8.69, 0.62, 5.37], [4.01, 9.33, 4.45], [2.42, 0.83, 4.34], [8.4, 8.56, 4.23], [2.07, 8.55, 10.08], [7.18, 9.12, 9.25], [0.6, 0.09, 9.64], [8.95, 3.99, 10.39], [3.15, 10.13, 8.49], [4.0, 5.26, 5.54], [3.25, 7.47, 8.18], [5.79, 7.21, 8.44], [9.33, 9.68, 8.06], [2.74, 10.18, 1.91], [6.93, 6.9, 2.61], [1.11, 2.84, 3.12], [0.79, 1.27, 1.34], [2.83, 7.79, 1.8], [6.54, 7.05, 0.21], [10.06, 7.94, 9.61], [0.21, 8.91, 1.47], [4.28, 5.34, 7.98], [1.27, 6.41, 0.59], [6.34, 10.03, 4.97], [4.18, 1.0, 6.52], [2.07, 4.87, 9.1], [4.14, 3.58, 9.72], [8.32, 5.72, 4.31], [2.81, 1.25, 10.35], [9.94, 7.45, 7.12], [1.84, 1.18, 7.13], [1.33, 8.85, 7.76], [0.15, 4.36, 4.91], [5.69, 9.01, 2.5], [6.5, 2.76, 2.61], [10.28, 0.28, 3.29], [3.78, 6.32, 10.24], [6.68, 3.11, 0.0], [0.72, 3.51, 7.3], [6.76, 0.55, 1.04], [10.21, 5.45, 8.86], [2.31, 3.34, 5.21], [7.76, 4.73, 2.01], [8.17, 8.78, 1.58], [8.03, 6.3, 8.68], [3.25, 3.45, 7.23], [0.38, 1.84, 5.23], [8.91, 6.51, 0.67], [7.42, 3.22, 5.87]], "Mo": [[8.35, 1.26, 9.56], [10.19, 5.01, 2.41], [8.73, 2.88, 3.93], [5.09, 2.87, 5.26], [5.4, 0.85, 9.32], [6.11, 7.49, 5.15], [3.79, 3.78, 3.16], [1.59, 5.78, 6.67], [6.57, 5.37, 6.75], [5.05, 9.17, 7.14]], "W": [[4.37, 6.69, 3.46], [5.29, 4.92, 1.32], [7.02, 0.79, 7.22], [5.77, 3.08, 7.93], [4.63, 8.88, 10.25], [1.95, 5.72, 3.71], [0.37, 9.63, 5.65], [4.94, 0.97, 3.34]]}}, "density": {"method": "The volume that VASP's r²SCAN gave after the learned potential's quench.", "known_error": "Against 31 measured amorphous metals it was 3% high on average, and its root-mean-square error in a change was 9%.", "g_per_cm3": 8.96}}